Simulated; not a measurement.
{"formula": "Mg2Ge", "space_group": "Fm-3m", "property": "the electronic and static permittivities, Born charges and optical vibrations at Γ", "method": {"name": "the dielectric response, starting from the crystal as relaxed in PBE", "program": "our DFT code", "run_in": "PBE", "as_run": ["Our DFT code calculated the response to a field and the vibrations at Γ by perturbation theory in PBE, for the relaxed crystal. The k-mesh may be coarse for the vibrations. It wasn't refined further, since a small error in their forces would change the static permittivity by under 4%."], "by_quantity": ["birefringence: PBE, of the electrons alone, at long wavelengths; in size", "refractive index: PBE, of the electrons alone, at long wavelengths"], "in_general": "Perturbation theory gives the electronic permittivity and, except in most magnets, the Born charges. Where it can't take the ground state's functional, another stands in. Harmonic vibrations give the ions' part. Against measurements, r²SCAN's electronic permittivity was typically 5% off (HSE06's 2%), at worst 31% high or 66% low, and the top frequency 3%. Across 120 crystals, r²SCAN's static permittivity was typically 4% off below 20, and 21% above. Our DFT code gives the electrons' response and force constants. A repeat uses VASP. Our own scripts take slopes where runs give only forces or Berry phases, impose symmetry and sum rules, find the modes, and apply Gonze and Lee's formulas.", "caveats": ["In our tests r²SCAN's ε∞ was 7% above measurement in GaAs, but 29% in Cu₂O, whose band edge has d states."]}, "notes": ["Our DFT code calculated the response to a field and the vibrations at Γ by perturbation theory in PBE, for the relaxed crystal. The k-mesh may be coarse for the vibrations. It wasn't refined further, since a small error in their forces would change the static permittivity by under 4%."], "caution": "Some of these results are doubtful; see the notes after them.", "structure": {"cell": {"a": 6.42}, "sites": [["Mg", "8c", 0.25, 0.25, 0.25], ["Ge", "4a", 0, 0, 0]], "relaxed_in": "PBE", "starting_structure": "a measured one from the Crystallography Open Database"}, "values": {"electronic_permittivity": 16.93, "static_permittivity": 24.9, "refractive_index": 4.115, "birefringence": 0, "lowest_optical_vibration_at_Γ_in_cm⁻¹": 208, "highest_vibration_at_Γ_without_the_longitudinal_shift_in_cm⁻¹": 249, "highest_vibration_at_Γ_with_the_longitudinal_shift_in_cm⁻¹": 252}, "notes_on_the_results": {"notes": ["Electronic permittivity ε∞, with the ions held: 16.93. Well below the gap and above the vibrations, the mean gives a refractive index of 4.115. In PBE, whose gaps are usually too narrow, the least direct gap is only 0.95 eV, so the index and the figures that follow from it may be too large. In our tests r²SCAN's ε∞ was 7% above measurement in GaAs, but 29% in Cu₂O, whose band edge has d states.", "Born charges in e, as means over directions: Mg +1.84, Ge −3.67.", "Static permittivity, with the ions free and the cell held: 24.9. The ions' part comes from the vibration at 208 cm⁻¹, whose kinetic energy is 60% Mg and 40% Ge.", "Optical vibrations at Γ, without the longitudinal shift, in cm⁻¹: 208* (×3), 249 (×3). Those marked * are infrared-active. The lowest one's kinetic energy is 60% Mg and 40% Ge, and the highest one's 100% Mg. With the field that a long polar wave brings, the highest frequency in any direction is 252 cm⁻¹, and that vibration's kinetic energy is 60% Mg and 40% Ge."], "on_the_method": {"caveats": ["In PBE, whose gaps are usually too narrow, the least direct gap is only 0.95 eV, so the index and the figures that follow from it may be too large."]}}, "run_times": {"this_calculation": ["Our DFT code, PBE DFPT Γ-point phonons, permittivity and Born charges with their ground state (3 atoms, 7×7×7 k-mesh, 10×10×10 non-uniform k-mesh for the field's response in a reduced basis): 21 s on 4 vCPUs (Intel Xeon)."]}}